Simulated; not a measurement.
{"formula": "Ca2Sb2O7", "space_group": "Fd-3m", "property": "band gap under pressure", "method": {"name": "r²SCAN, from cells of slightly less and more volume with the shape and atoms relaxed, at 0 K", "program": "dft", "known_error": "In our tests of r²SCAN on nine mostly stiff crystals without moments, the gap's dE/d ln V was on average 1.0 eV from the measured one and its dE/dP 7 meV per GPa, though a soft crystal's error per GPa can be many times that."}, "notes": ["The slopes leave out spin–orbit coupling, which can change them."], "caution": "The crystal's structure or ground state is in some doubt; see the notes after the results.", "values": {"gap_slope_with_pressure_meV_per_GPa": 65.5, "gap_slope_with_log_volume_eV": -10.7, "least_direct_gap_slope_with_log_volume_eV": -10.7, "hydrostatic_bulk_modulus_GPa": 164}, "measured": ["Measured on Ca2Sb2O7 (Imma): bulk modulus 154.6 GPa (295 K, high-pressure X-ray diffraction to 9.23 GPa)."], "structure": {"origin_choice": 2, "cell": {"a": 10.344}, "sites": [["Ca", "16c", 0, 0, 0], ["Sb", "16d", 0.5, 0.5, 0.5], ["O", "8a", 0.125, 0.125, 0.125], ["O", "48f", 0.4271, 0.125, 0.125]], "relaxed_in": "r²SCAN", "starting_structure": "a calculated one from the Materials Project"}, "ground_state": {"method": "r²SCAN", "program": "dft", "energy_above_hull_meV_per_atom": 27, "band_gap_eV": 0.56, "band_gap_with_spin_orbit_eV": 0.56, "magnetic_order": "none"}, "notes_on_the_results": {"notes": ["With 2% less and more volume (steps of 0.02 in ln V), and the shape and atoms relaxed, the pressure changes by +3.42 and −3.13 GPa, which is a bulk modulus of 164 GPa.", "The r²SCAN gap changes by +218 meV when squeezed and by −211 meV when stretched, so dE/d ln V is −10.72 eV and dE/dP is 65.5 meV per GPa.", "The gap stays direct, so the least direct gap has nearly the same slope.", "The remaining notes are on the crystal's structure and ground state.", "The crystal lies 27 meV per atom above another structure of this formula, one from the Materials Project in space group Imma.", "At its size, the gap in r²SCAN is typically 20 to 40% too narrow, by our tests, and can be under half the real one."]}, "run_times": {"this_property": ["r²SCAN relaxation in a fixed cell, 3 runs (22 atoms, 5×5×5 k-mesh): from 8 s (1 step) to 11 s (3 steps) on 16 vCPUs, summing to 29 s.", "r²SCAN single point with band energies, 3 runs (22 atoms, 5×5×5 k-mesh, bands at 8 k-points): 12 to 16 s each on 4 vCPUs (AMD EPYC), summing to 42 s.", "Together these used 11 vCPU-minutes."]}}